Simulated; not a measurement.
{"material": "NbC on GaP(001)", "family": "semiconductors under one contact", "design": {"semiconductor": "GaP", "face": "(001)", "contact": "NbC"}, "name": "NbC on GaP(001)", "semiconductor": "GaP", "semiconductor_face": "(001)", "contact": "NbC", "contact_structure": "rock salt", "contact_space_group": "Fm-3m", "spin": "none, so any magnetic order is left out", "terminating_element": null, "segregated_element": null, "method": "Periodic cells of alternating semiconductor and contact, each with two interfaces and its own orientation of the contact, which takes the strain. The learned potential PET-MAD chose each cell's endings and arrangement. Our DFT code then relaxed all but the semiconductor's middle in r²SCAN (PAW, 480 eV). A barrier joins r²SCAN's Fermi level to the bulk's HSE06 band edges through the electrostatic potential in that middle, with spin–orbit coupling in the valence edge. It and the interface energy are means of the cell's two interfaces. The interface energy is against the bulk semiconductor and the strained contact, whose strain energy is the learned potential's, at the chemical potentials given, which are in the middle of any range that is left free, and against the pure element for any added atoms. That with no reservoir has each cell at the potentials that favour it least, of those that the two crystals allow. A relaxation has settled once its forces are under 0.12 eV/Å and the next step promises under 0.03 eV, or once they are under 0.35 eV/Å and two steps have gained under 0.03 eV.", "check_against_measurements": {"summary": "The calculated electron barriers were compared with 84 published values, for cleanly laid metals and a few silicides on 16 semiconductors, and their difference between two semiconductors under one contact was 0.42 eV off (root mean square), or 0.38 eV without two partly finished cases. Diamond, SiC, GaN and ZnO were then set aside, as their barriers had been 0.6 to 1.2 eV off in separate checks of changing the contact, and on the other eleven it was 0.30 eV off, against 0.58 eV for predicting none, with barriers that were 0.16 eV too low on average, and nearly 0.4 eV on ZnS, ZnTe and CdTe. The difference between two contacts on one III–V crystal was worse than predicting none, and so was that between two nitrides or other such compounds on Si or Ge. On Ge, counting a later comparison, six of the seven contacts that were calculated under 0.35 eV measure 0.49 to 0.60. The ordered alloys, InAs, GaSb, AlSb, AlP, BP, BAs, BeTe, CdSe, the polar faces of CdS, compound contacts on any of these but Si and Ge, hole barriers, interface energies and the effect of changing the face are unchecked.", "properties": {"electron barrier": {"bar": "missed, with an error in a change of 0.42 eV, against a bar of 0.40 and 1.50 for predicting no change, once two partly finished cases are counted", "least_change_taken_as_resolved": "0.45 eV"}}, "failed": {"a barrier's change between two contacts on one III–V crystal": "an error in a change of 0.22 eV, against a bar of 0.40 and 0.17 for predicting no change", "a barrier's change between two nitrides or other such compounds on Si or Ge": "an error in a change of 0.36 eV, against a bar of 0.40 and 0.26 for predicting no change"}}, "notes": ["with one cell, the barrier is that of the arrangement found, and another search could give a different one", "every interface is clean and at 0 K; the search lets the outer 3 to 4 Å of each crystal mix, which for a reactive metal can take up most or all of the contact, as that may be only 11 Å thick", "the search is short and can miss the lowest arrangement, and the barriers have no image lowering or band bending", "the k-mesh is shifted to leave out the zone's centre, so states at a band's very edge aren't sampled; a negative barrier means that the Fermi level lies in the band, and its size is rough", "VASP supplied the band edges' small steps from the k-mesh to the true extrema, and the spin–orbit shift"], "caution": "Some of these results are doubtful; see the notes after them.", "electron_barrier_eV": 1.05, "hole_barrier_eV": 1.18, "hse06_band_gap_eV": 2.23, "interface_energy_J_per_m2": 0.55, "interface_energy_with_no_reservoir_J_per_m2": 1.46, "values_are": "means over the cells", "cells_without_a_result": 0, "barrier_standard_error_eV": 0.14, "barrier_standard_error_is": "from the 0.14 eV by which such a contact's cells usually scatter", "chemical_potentials_against_the_elements_eV": {"Ga": -0.53, "P": -0.53, "Nb": -0.69, "C": -0.69}, "cells": [{"contact_face": "(111)", "contact_strains_percent": [3.2, -0.7], "area_angstrom2": 44.6, "formula": "C25Ga24Nb30P27", "electron_barrier_eV": 1.05, "hole_barrier_eV": 1.18, "interface_energy_J_per_m2": 0.55, "k_mesh": [6, 4, 1], "largest_force_eV_per_angstrom": 0.076, "relaxation_settled": true, "thickest_mixed_layer_angstrom": 0.0, "contact_atoms": 55, "contact_atoms_over_3.6_angstrom_from_the_semiconductors": 35, "structure_from_the_learned_potential": {"lattice_angstrom": [[3.854, 3.854, 0.0], [-7.707, 3.854, 0.0], [5.047, -0.329, 38.252]], "species": ["Nb", "Nb", "Nb", "Nb", "Nb", "C", "C", "C", "C", "C", "Nb", "Nb", "Nb", "Nb", "Nb", "P", "P", "P", "Ga", "Ga", "Ga", "P", "P", "P", "Ga", "Ga", "Ga", "P", "P", "P", "Ga", "Ga", "Ga", "P", "P", "P", "Ga", "Ga", "Ga", "P", "P", "P", "Ga", "Ga", "Ga", "P", "P", "P", "Ga", "Ga", "Ga", "P", "P", "P", "Ga", "Ga", "Ga", "P", "P", "P", "Ga", "Ga", "Ga", "P", "P", "P", "Nb", "Nb", "Nb", "Nb", "Nb", "C", "C", "C", "C", "C", "Nb", "Nb", "Nb", "Nb", "Nb", "C", "C", "C", "C", "C", "Nb", "Nb", "Nb", "Nb", "Nb", "C", "C", "C", "C", "C", "Nb", "Nb", "Nb", "Nb", "Nb", "C", "C", "C", "C", "C"], "cartesian_positions_angstrom": [[1.595, 3.631, -14.578], [-0.668, 5.988, -14.557], [-3.778, 5.217, -14.57], [-1.503, 2.925, -14.536], [-6.819, 4.4, -14.536], [0.307, 2.325, -13.327], [-2.761, 1.605, -13.253], [-4.285, 6.978, -13.217], [-1.963, 4.704, -13.205], [-5.069, 3.947, -13.197], [-0.956, 1.1, -12.198], [-0.135, 4.125, -12.104], [-3.356, 3.452, -12.079], [-2.503, 6.419, -12.104], [-5.613, 5.745, -12.075], [0.023, 2.253, -10.224], [-3.815, 5.348, -10.228], [-0.072, 5.749, -10.188], [-1.945, 1.948, -8.856], [-5.772, 5.763, -8.87], [-1.945, 5.781, -8.796], [1.973, 3.85, -7.528], [-5.82, 3.864, -7.489], [-1.927, 3.847, -7.463], [-3.868, 3.854, -6.125], [-0.007, 0.005, -6.108], [0.027, 3.851, -6.138], [-3.854, 5.781, -4.769], [0.0, 1.927, -4.769], [-3.854, 1.927, -4.769], [-1.927, 1.927, -3.406], [-1.927, 5.781, -3.406], [1.927, 1.927, -3.406], [-1.927, 3.854, -2.044], [-5.781, 3.854, -2.044], [1.927, 3.854, -2.044], [0.0, 0.0, -0.681], [0.0, 3.854, -0.681], [-3.854, 3.854, -0.681], [0.0, 1.927, 0.681], [-3.854, 1.927, 0.681], [-3.854, 5.781, 0.681], [-1.927, 5.781, 2.044], [1.927, 1.927, 2.044], [-1.927, 1.927, 2.044], [-5.781, 3.854, 3.406], [1.927, 3.854, 3.406], [-1.927, 3.854, 3.406], [0.0, 3.854, 4.769], [-3.854, 3.854, 4.769], [0.0, 0.0, 4.769], [-3.867, 1.922, 6.131], [-3.849, 5.779, 6.146], [0.004, 1.931, 6.134], [-1.936, 1.937, 7.465], [1.929, 1.942, 7.497], [-1.922, 5.755, 7.515], [-5.775, 3.854, 8.834], [1.913, 3.897, 8.853], [-1.927, 3.805, 8.893], [-0.004, 0.023, 10.162], [-3.874, 3.87, 10.229], [0.014, 3.841, 10.233], [-3.828, 5.854, 11.553], [-0.345, 5.751, 11.587], [0.433, 1.891, 11.591], [0.027, 3.699, 13.435], [-5.388, 5.294, 13.439], [-2.203, 5.928, 13.465], [-0.649, 0.596, 13.469], [-3.041, 2.896, 13.555], [1.824, 3.154, 14.563], [-6.643, 3.903, 14.572], [-1.208, 2.371, 14.582], [-3.542, 4.7, 14.616], [-0.407, 5.484, 14.689], [-4.857, 3.444, 15.898], [1.371, 4.908, 15.902], [-4.07, 6.462, 15.919], [-1.712, 4.196, 15.933], [0.557, 1.866, 15.939], [0.054, 3.649, 17.237], [-0.715, 0.567, 17.24], [-2.276, 5.96, 17.226], [-3.04, 2.872, 17.221], [-5.357, 5.198, 17.242], [-3.563, 4.659, 18.527], [-0.484, 5.441, 18.52], [1.837, 3.138, 18.529], [-6.639, 3.89, 18.525], [-1.254, 2.365, 18.534], [-1.786, 4.143, 19.807], [1.304, 4.915, 19.809], [-4.085, 6.443, 19.809], [-4.858, 3.365, 19.811], [0.537, 1.823, 19.806], [-5.383, 5.153, 21.088], [-2.305, 5.927, 21.097], [-0.002, 3.613, 21.085], [-0.761, 0.52, 21.086], [-3.08, 2.851, 21.084], [-3.596, 4.629, 22.396], [-0.514, 5.388, 22.381], [1.785, 3.091, 22.373], [-6.685, 3.865, 22.387], [-1.286, 2.303, 22.376]]}, "structure_relaxed_in_r2scan": {"lattice_angstrom": [[3.854, 3.854, 0.0], [-7.707, 3.854, 0.0], [5.134, -0.251, 38.248]], "species": ["Nb", "Nb", "Nb", "Nb", "Nb", "C", "C", "C", "C", "C", "Nb", "Nb", "Nb", "Nb", "Nb", "P", "P", "P", "Ga", "Ga", "Ga", "P", "P", "P", "Ga", "Ga", "Ga", "P", "P", "P", "Ga", "Ga", "Ga", "P", "P", "P", "Ga", "Ga", "Ga", "P", "P", "P", "Ga", "Ga", "Ga", "P", "P", "P", "Ga", "Ga", "Ga", "P", "P", "P", "Ga", "Ga", "Ga", "P", "P", "P", "Ga", "Ga", "Ga", "P", "P", "P", "Nb", "Nb", "Nb", "Nb", "Nb", "C", "C", "C", "C", "C", "Nb", "Nb", "Nb", "Nb", "Nb", "C", "C", "C", "C", "C", "Nb", "Nb", "Nb", "Nb", "Nb", "C", "C", "C", "C", "C", "Nb", "Nb", "Nb", "Nb", "Nb", "C", "C", "C", "C", "C"], "cartesian_positions_angstrom": [[1.56, 3.633, -14.587], [-0.714, 5.974, -14.564], [-3.817, 5.212, -14.568], [-1.535, 2.906, -14.526], [-6.868, 4.397, -14.557], [0.268, 2.33, -13.32], [-2.774, 1.584, -13.25], [-4.334, 6.976, -13.26], [-2.007, 4.678, -13.228], [-5.12, 3.934, -13.253], [-0.968, 1.07, -12.162], [-0.185, 4.164, -12.097], [-3.427, 3.44, -12.097], [-2.551, 6.417, -12.127], [-5.653, 5.704, -12.08], [0.029, 2.272, -10.233], [-3.827, 5.318, -10.244], [-0.051, 5.74, -10.156], [-1.926, 1.943, -8.851], [-5.761, 5.763, -8.894], [-1.968, 5.794, -8.823], [1.977, 3.841, -7.521], [-5.819, 3.87, -7.49], [-1.928, 3.858, -7.475], [-3.867, 3.854, -6.136], [-0.005, 0.004, -6.111], [0.024, 3.85, -6.149], [-3.854, 5.781, -4.769], [0.0, 1.927, -4.769], [-3.854, 1.927, -4.769], [-1.927, 1.927, -3.406], [-1.927, 5.781, -3.406], [1.927, 1.927, -3.406], [-1.927, 3.854, -2.044], [-5.781, 3.854, -2.044], [1.927, 3.854, -2.044], [0.0, 0.0, -0.681], [0.0, 3.854, -0.681], [-3.854, 3.854, -0.681], [0.0, 1.927, 0.681], [-3.854, 1.927, 0.681], [-3.854, 5.781, 0.681], [-1.927, 5.781, 2.044], [1.927, 1.927, 2.044], [-1.927, 1.927, 2.044], [-5.781, 3.854, 3.406], [1.927, 3.854, 3.406], [-1.927, 3.854, 3.406], [0.0, 3.854, 4.769], [-3.854, 3.854, 4.769], [0.0, 0.0, 4.769], [-3.868, 1.923, 6.127], [-3.852, 5.776, 6.143], [0.003, 1.927, 6.127], [-1.936, 1.923, 7.464], [1.924, 1.933, 7.502], [-1.926, 5.747, 7.519], [-5.793, 3.845, 8.839], [1.905, 3.886, 8.853], [-1.918, 3.791, 8.881], [-0.021, 0.025, 10.188], [-3.873, 3.837, 10.209], [0.01, 3.821, 10.258], [-3.83, 5.81, 11.519], [-0.364, 5.743, 11.593], [0.45, 1.884, 11.605], [0.045, 3.71, 13.447], [-5.389, 5.339, 13.456], [-2.256, 5.955, 13.458], [-0.659, 0.611, 13.489], [-3.02, 2.885, 13.522], [1.823, 3.18, 14.613], [-6.627, 3.924, 14.592], [-1.219, 2.391, 14.621], [-3.527, 4.691, 14.617], [-0.426, 5.497, 14.681], [-4.856, 3.449, 15.89], [1.358, 4.931, 15.915], [-4.066, 6.482, 15.921], [-1.718, 4.2, 15.953], [0.547, 1.873, 15.927], [0.05, 3.668, 17.225], [-0.713, 0.596, 17.229], [-2.274, 5.99, 17.212], [-3.036, 2.902, 17.22], [-5.352, 5.221, 17.221], [-3.537, 4.694, 18.552], [-0.471, 5.486, 18.544], [1.829, 3.172, 18.538], [-6.614, 3.911, 18.54], [-1.24, 2.397, 18.563], [-1.761, 4.179, 19.81], [1.329, 4.943, 19.806], [-4.073, 6.501, 19.805], [-4.845, 3.412, 19.8], [0.557, 1.866, 19.805], [-5.355, 5.207, 21.057], [-2.278, 5.962, 21.067], [0.013, 3.67, 21.059], [-0.722, 0.578, 21.08], [-3.072, 2.886, 21.045], [-3.567, 4.691, 22.386], [-0.476, 5.459, 22.39], [1.827, 3.144, 22.387], [-6.651, 3.929, 22.392], [-1.25, 2.364, 22.384]]}}], "notes_on_the_results": {"notes": ["in cell 1 the two interfaces together are rich in the semiconductor's anions, as the search could choose among a face's endings and add atoms; a real contact with fewer to draw on could have another barrier", "the search could add or remove atoms at the chemical potentials given, as if from a reservoir, and the interface energy includes what that gained; had the two crystals been their only source, with pure elements left over, the same cells would give 1.46 J/m², or less if those elements reacted in turn"]}, "run_times": ["structure search with the learned potential PET-MAD, 4 runs (106 to 216 atoms): 480 to 804 s each on 16 vCPUs (AMD EPYC).", "r²SCAN relaxation in our DFT code (106 atoms): 654 s on 16 vCPUs (AMD EPYC).", "r²SCAN single point in our DFT code (106 atoms): 291 s on 16 vCPUs (AMD EPYC)."]}